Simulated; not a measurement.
{"formula": "TaON", "space_group": "P2_1/c", "property": "point defect", "of": {"defect": "Ti on Ta's site"}, "method": {"name": "DD-RSH-CAM supercell at one k-point, with the atoms relaxed from where r²SCAN left them after a search in PBEsol, and corrected for its size, with r²SCAN's changes of energy in a larger supercell of 192 atoms", "program": "Our DFT code for the hybrid's energies, with VASP 6.6.1 for the search and the defect's orbitals, our DFT code for the band gap and the permittivities, and pydefect 0.10.1 for the correction", "known_error": "Four deep acceptors' levels were 0.4 to 1.2 eV deeper than measured; those tests had no larger supercell and no relaxation in the hybrid. Those checks against measurement, and any on this hybrid's levels in the notes, took its energies from VASP, and weren't repeated with our DFT code's, which are used here."}, "notes": ["Charges from +3 to −1 were calculated, in a supercell of 96 atoms whose images lie 10.4 Å apart. There, at one mean-value k-point, away from Γ, VASP relaxed 50 defect structures with PBEsol, and then, with r²SCAN, the best at each charge that the defect held. A relaxation stops, often at its first step in the second functional, once it is predicted to gain under 4 meV more in the first or 8 meV in the second, and that gain is counted. One that runs out of steps may have up to 50 meV left. The size correction (after Kumagai and Oba) uses a static permittivity of 19 to 33 by axis.", "Where Ti has a partly filled d or f shell, its levels are less sure, since its starting structures and spins come from semilocal functionals, and a hybrid too can misplace such a shell.", "This Ti has no valence electron left to give once the defect's charge is −1, so at +3 the further holes are on the host's atoms. Only the nearest neighbours are listed, so longer bonds may be left out.", "The remaining notes are on the crystal's structure and ground state.", "The gap in r²SCAN is typically 20 to 30% too narrow, by our tests."], "caution": "Some of these results are doubtful; see the notes after them.", "structure": {"cell": {"a": 4.972, "b": 5.035, "c": 5.186, "beta": 99.64}, "sites": [["Ta", "4e", 0.207, 0.0453, 0.2839], ["O", "4e", 0.4378, 0.1742, 0.653], ["N", "4e", 0.0557, 0.744, 0.5211]], "relaxed_in": "r²SCAN", "starting_structure": "a measured one from the Crystallography Open Database"}, "values": {"host_band_gap_eV": 3.39, "stable_charges": null, "transition_levels": [{"charges": "+3/+2", "above_valence_band_eV": 0.91, "below_conduction_band_eV": 2.48}, {"charges": "+2/-1", "above_valence_band_eV": null, "below_conduction_band_eV": null}]}, "ground_state": {"method": "r²SCAN", "program": "our DFT code", "energy_above_hull_meV_per_atom": 0, "magnetic_order": "none"}, "notes_on_the_results": {"notes": ["VASP then relaxed the perfect cell and six of the defect's structures in DD-RSH-CAM, on the same lattice. The perfect cell's atoms moved by up to 0.02 Å, which gained 0.10 eV, and the defect's structures were given the same moves beforehand. The valence-band top is the perfect cell's highest level, moved by r²SCAN's step from its k-point to the true top. The gap of 3.39 eV is DD-RSH-CAM's by our DFT code on r²SCAN's structure, plus the 0.04 eV by which relaxing widened it at the cell's k-point. These values leave out spin–orbit coupling, which hardly changes the ground state's gap. DD-RSH-CAM's share of exact exchange falls from 100% at short range to 13% at long range, which is the inverse of the crystal's electronic permittivity, and is half way between at 0.3 Å. Where a band edge is made of d levels whose shell isn't full, DD-RSH-CAM's gap can be far too wide: by 1 to 3 eV in the monoxides from MnO to NiO (Liu et al., 2020, J. Phys.: Condens. Matter 32, 015502). In our tests it is 0.7 eV too wide in TiO₂, whose shell is empty, and in LiCoO₂, whose cobalt has no moment, it is 6.5 eV where HSE06 gives 4.2. Our DFT code then relaxed each of VASP's DD-RSH-CAM supercells further, with its own PAW files, starting from VASP's spins, and sought no other spin. The hybrid's structures, energies and forces, the potentials for its size corrections and the perfect cell's moves, gain and levels are all our DFT code's. VASP's runs give only the shapes and heights of the defect's orbitals, which decide whether a state counts, and the atoms' shares of the spin.", "The study in r²SCAN has these doubts. The closed shell at a charge of +1 came out unstable beside a stable open one, from whose structure it wasn't started. So a lower form or spin of it may have been missed, and its energy and levels aren't settled. The hybrid started only from its structures, so a level beside a charge of +1 isn't settled here either.", "With r²SCAN, VASP also relaxed the states that are stable or nearly so in a larger supercell, of 192 atoms whose images lie 13.1 Å apart, and corrected them likewise. That changed their energies by +0.21 eV at +3, +0.10 eV at +2, +0.01 eV at +1, 0.00 eV at 0 and +0.01 eV at −1. DD-RSH-CAM wasn't run in that cell, and its energies at those charges are given the same changes. A still larger cell might move a level by up to as much again, either way.", "As the Fermi level rises through the gap, the defect's charge seems to go from +3 to +2, then −1. (+3/+2) lies 0.91 eV above the valence-band top and 2.48 eV below the conduction-band bottom. (+2/−1) isn't settled, and came out 1.20 eV above the valence-band top and 2.18 eV below the conduction-band bottom. It takes more than one electron at once (negative U), and there the charge +1 lies 0.12 eV higher and 0 lies 0.41 eV higher.", "Counting from the valence-band top, the study from r²SCAN's energies, in HSE06's gap of 3.1 eV, has (+3/+2) at 0.69 eV; (+2/−1) at 0.93 eV. That puts (+3/+2) 2.43 eV and (+2/−1) 2.20 eV below HSE06's conduction-band bottom. Not all of that study's levels are settled.", "At a charge of −1, it has 3 O at 1.99 to 2.15 Å and 4 N at 2.05 to 2.20 Å, where Ta had 3 O at 2.01 to 2.15 Å and 4 N at 2.05 to 2.18 Å. At a charge of +2, with one unpaired electron and 69% of the atoms' spin on two N, it has 3 O at 1.93 to 1.97 Å and 4 N at 2.01 to 2.23 Å, where Ta had 3 O at 2.01 to 2.15 Å and 4 N at 2.05 to 2.18 Å, and lies 0.3 Å off the site, and two N have formed a bond of 1.36 Å. At a charge of +3, it has 3 O at 1.90 to 1.96 Å and 4 N at 2.03 to 2.22 Å, where Ta had 3 O at 2.01 to 2.15 Å and 4 N at 2.05 to 2.18 Å, and lies 0.4 Å off the site, and two N have formed a bond of 1.23 Å.", "The following capture's numbers are only for information, and aren't settled, since one of its two states isn't counted as stable. At a charge of 0 the defect can capture an electron from the conduction-band bottom, which frees 2.60 eV. The atoms then move, and give 0.94 eV to phonons, so the emission peaks at 1.66 eV. Of that relaxation, 0.18 eV is the correction for the cell's size, mostly for the ions' polarisation beyond it. The motion and its forces are only those within the cell. By the forces that set off that motion, the phonons' mean energy is 55 meV, and so the Huang–Rhys factor is 17. That makes the band 0.53 eV wide at half its height in the cold, and 0.60 eV at 300 K. The two states' parabolas cross 0.73 eV up, which is the classical barrier to capture without light. Any error in DD-RSH-CAM's gap passes into these energies. This capture is at the level (0/−1), 0.79 eV above the valence-band top and 2.60 eV below the conduction-band bottom. That isn't among the levels above, since the state at a charge of 0 misses being stable by 0.41 eV where it comes nearest. In that state, with one unpaired electron and 50% of the atoms' spin on one N, it has 3 O at 1.95 to 2.07 Å and 3 N at 2.01 to 2.12 Å, where Ta had 3 O at 2.01 to 2.15 Å and 4 N at 2.05 to 2.18 Å (of which 1 N is now 2.50 Å away).", "The remaining notes are on the crystal's structure and ground state.", "Only estimates put some other structures of this formula higher, so one may still be lower. They rest partly on a stored DFT result in ABINIT's r²SCAN, shifted by a fit to the scale of our DFT code's r²SCAN, and partly on a structure that a learned potential relaxed, and DFT didn't."]}, "run_times": {"this_property": ["Our DFT code, r²SCAN DFPT permittivity and Born charges with their ground state (12 atoms, 120 k-points, further k-points of its own for the field's response): 28 s on 4 vCPUs (Intel Xeon Platinum 8375C).", "Our DFT code, RPA@r²SCAN dielectric matrix at one q-point with its ground state (12 atoms, 4 k-points, 1,149 empty bands, 150 eV screening cutoff): 13 s on 16 vCPUs (AMD EPYC).", "Our DFT code, DD-RSH-CAM single point (12 atoms, 80 k-points): 51 s on 16 vCPUs (AMD EPYC).", "Our DFT code, DD-RSH-CAM's screened stand-in single point with band energies (12 atoms, 80 k-points, bands at 5 k-points): 69 s on 16 vCPUs (AMD EPYC).", "Our DFT code, r²SCAN single point (12 atoms, 80 k-points): 8 s on 4 vCPUs (AMD EPYC).", "Our DFT code, HSE06 single point with band energies (12 atoms, 80 k-points, bands at 5 k-points): 49 s on 16 vCPUs (AMD EPYC).", "Our DFT code, r²SCAN single point with band energies (12 atoms, 160 k-points, bands at 4 k-points): 14 s on 4 vCPUs (AMD EPYC).", "Our DFT code, r²SCAN DFPT Γ-point phonons, permittivity and Born charges with their ground state (12 atoms, 120 k-points, further k-points of its own for the field's response): 18 s on 16 vCPUs (AMD EPYC).", "pydefect, finite-size charge corrections, 66 runs: 2 to 5 s each on 4 vCPUs (AMD EPYC), summing to 2.9 min.", "pydefect, finite-size charge corrections, 6 runs: 2 to 4 s each on 16 vCPUs (AMD EPYC), summing to 22 s.", "Our DFT code, DD-RSH-CAM single point of a supercell, 2 runs (96 atoms, 1 k-point): 91 s to 2.9 min each on 16 vCPUs (Intel Xeon).", "Our DFT code, DD-RSH-CAM further relaxation of a supercell's atoms, 7 runs (96 atoms, 1 k-point): from 5.3 min (3 steps) to 16 min (spin-polarised, 3 steps) on 16 vCPUs (Intel Xeon), summing to 79 min.", "Its runs, timed or not, include those on the perfect crystal, and the semilocal search for the defect's structures."]}}